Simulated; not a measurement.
{"title": "A matched pair for the selective deposition of Ru: Ru(EtCp)₂, with SiMe₃(OMe) as the inhibitor, on Cu(111) and on SiOCH", "precursor": "Ru(EtCp)₂ [bis(ethylcyclopentadienyl)ruthenium]", "inhibitor": "SiMe₃(OMe) [methoxytrimethylsilane]", "series": ["Selective deposition: Ru(EtCp)₂ [bis(ethylcyclopentadienyl)ruthenium], after each inhibitor, on two surfaces. The first is bare Cu(111), and the second is methylated amorphous SiO₂ (a model of SiOCH), with 2.8 Si–CH₃ and 1.4 OH per nm²"], "method": "Plane-wave PAW DFT, on periodic slabs. Learned potentials quenched any glass and proposed the poses and paths, and r²SCAN+rVV10 refined the lowest, so it gives the structures, bond lengths and charges. The other functionals' energies are single points on those structures, with hybrids only where the slab has a gap. A lower pose or path may exist, and only a few sorts of first reaction were searched. On a layer those were up to three sorts at what is left of the surface, and one attack on the inhibitor.", "known_errors": "Such calculations failed our test of whether they predict a measured selectivity. A kinetic rule, which we fixed beforehand, turned their energies into a call of growth on one surface, on the other, or with no selectivity. It was right for 22 of 50 published cases (44%), where always saying “no selectivity” is right for 25. Of the 25 selective cases it got 6 and had 3 backwards, and it called 9 of the other 25 selective. Where all the functionals agreed it was right for 19 of 38. On 24 further cases it got 11, as does that same guess. This tests the slabs, the energies and that rule together, and says nothing of any one energy's accuracy. The simpler comparisons of rates that are given here weren't tested themselves, and neither they nor the methods' agreement should be read as a forecast of whether or where a film grows. Each surface is one small, ideal patch, which is taken to stay as it is. A rate is that of the most reactive site that was found, however scarce, so a face with few such sites can seem as reactive as one with many. Steps, grain boundaries, dirt, later reactions, the precursor's decomposition in the gas and the growth of nuclei are left out, so a ratio of first steps' rates isn't a film's selectivity. This method's transition states missed our check against measurements: r²SCAN+rVV10 put 18 of 19, mostly of small molecules on silicon and metals, lower against the gas than experiments do, and was off by 0.38 eV on average (76% of their mean size, or 3.7 decades in a rate at 250 °C), and rev-vdW-DF2 by 0.30 eV (59%). A second check judged r²SCAN+rVV10's mean errors by pass marks that we fixed beforehand. Its measurements are mostly of small molecules, and its desorptions mostly of weakly bound ones, near 200 K. The 55 free-energy barriers to desorption from metals were 22% off, mostly too high, which passes, but is no better than guessing one value for all (rev-vdW-DF2 was 30% off, mostly too low, and misses). Without Au and Ag r²SCAN+rVV10's error is 32%, which would miss. The 31 on bare oxides and graphite were 18% off, which passes (rev-vdW-DF2 was 29% off, and misses). The 20 prefactors of desorption were 1.5 decades off, mostly too high, which only just passes, but is no better than guessing one value for all. The 16 free-energy barriers to a first reaction on metals were 26% off, mostly too low, which misses (rev-vdW-DF2 was 26% off, mostly too low, and misses). The 14 free-energy barriers to a layer's decomposition on metals were 51% off, mostly too high, which misses, and is no better than guessing one value for all (rev-vdW-DF2 was 50% off, and misses). The worst was four times too high, in a perfect layer that left its fragments no free site, and 3 more layers gave no value. The 10 chances that a precursor reacts at a collision were 4.2 decades off, too high in 8, which misses, and is no better than guessing one value for all (rev-vdW-DF2 was 4.0 decades off, too high in 8, and misses). About half of those references are our estimates from the dose that saturates a face, whereas the calculation is for its best site. The 12 chances that H₂ or CH₄ reacts at a collision with a metal were 1.6 decades off, too high in 12, which passes (rev-vdW-DF2 was 1.0 decades off, too high in 10, and passes). The 43 full layers' densities were 27% off, which misses. On metals the outcome was right for 42 of 43 molecules that react on heating, and 18 of 27 that leave whole, which misses. Another 5 of its slowest cases hadn't ended. No rate was checked for a precursor of Mo, Ru or Hf, on a native oxide, or for any precursor on a layer. The SiOCH slab may not be in its lowest form. ", "definitions": "Energies are electronic ones, in eV, with no zero-point term. A binding energy, a top and a reaction energy count from the surface and the molecule apart, and are negative where they lie lower. A reaction's top is its highest saddle, or what stands in for one, and its products may lie higher still. Its barrier is that top above the whole molecule's bound state, as it's given. No barrier was searched between that state and the gas or a path's start, so the desorption barrier is taken as the binding's size. A reaction's values are those of the site where its path was followed, and its product may lie lower at another. A table of the fastest reaction's rates takes each method's own fastest at each temperature. But on a layer each reaction's way in from the gas was followed too, and gives the top where it's the harder step. A star marks what is bound to the surface, and ·H a molecule or ligand that has taken up a hydrogen.", "rates": {"about": "Rates are by transition-state theory, from each named method's energies on r²SCAN+rVV10's structures, with a value for each temperature. The spread is the range of the methods' logarithms. rev-vdW-DF2 and optB88-vdW are close kin, so their agreement shows little. Gases are ideal, with their translation, rigid rotation, symmetry number and spin. Calculated vibrations are r²SCAN+rVV10's harmonic ones, of the whole molecule and of the surface's light atoms that it engages. A small imaginary one counts as real, and any under 50 cm⁻¹ is raised to that. Estimated vibrations come from a rule of ours, which turns a gas's rigid motions into soft vibrations and is fitted to calculated ones, so their prefactors are only typical ones. On 919 calculated states, most of them outside that fit, it misses the free energy's thermal part by 12% on average (about 13-fold in a rate at 280 °C), and by far more with bulky ligands, so it's shifted to match a like calculated state where there is one. Every site is taken to cover 0.2 nm², to match the calculated one, to ignore its neighbours and to trap each molecule that strikes it while it's empty. Desorption follows from that by detailed balance. “At once” marks a constant over kT/h, about 10¹³ s⁻¹, where this theory fails and no spread is given. A reaction's rate is how fast an unreacted site is converted for good, if that were its only reaction. A product can fall back until its by-product leaves, or until a further step uses it up, which is assumed to take a second. Only the time that a site spends unreacted is counted, so a rate can exceed that step's. An H atom that splits off an arriving molecule on a metal is assumed not to return. The rate includes the wait for a molecule, so it can't exceed the collisions, and methods that all reach that limit may still differ on the barrier. Tunnelling, other conformers and a weakly bound molecule's free gliding are left out, so the spread isn't the whole error. These are single steps on an ideal face, and not rates of growth.", "celsius": [150, 250, 350], "pressures_Pa": {"precursor": 10, "inhibitor": 100}}, "surfaces": {"Cu(111)": {"is": "bare Cu(111)", "work_function_eV": {"r²SCAN+rVV10": 4.93}}, "SiOCH": {"is": "methylated amorphous SiO₂ (a model of SiOCH), with 2.8 Si–CH₃ and 1.4 OH per nm²", "note": "This is one patch of 1.5 nm² of one glass, whose sites differ from each other and from other patches'. It has strained small rings, and hollows about 5 Å deep. Its methyls are all on top, where a real low-k film also has them inside, and often pores.", "slab's_band_edges_from_the_vacuum_eV": {"r²SCAN+rVV10": {"highest_filled": -7.73, "lowest_empty": -1.43}, "HSE06-D3(BJ)": {"highest_filled": -8.57, "lowest_empty": -1.24}}}}, "precursor_on_the_clean_surfaces": {"Cu(111)": {"cell": "0.88 nm², 64 atoms before the gas, 4×4 k-points and 510 eV", "whole_molecule": {"held_by": "no bond or hydrogen bond, going by distances", "shortest_distances_Å": {"its H to the face's Cu": 2.29}, "bader_charge_of_the_bound_molecule_e": -0.06, "binding_energy_eV": {"r²SCAN+rVV10": -1.11, "rev-vdW-DF2": -0.88, "optB88-vdW": -1.16, "spread": "0.28 eV (25%)"}, "vibrations": "calculated", "desorption": {"log10_prefactor_per_second_at_250_C": 16.8, "log10_rate_constant_per_second": {"r²SCAN+rVV10": [4.1, 6.6, 8.2], "rev-vdW-DF2": [6.8, 8.8, 10.0], "optB88-vdW": [3.6, 6.1, 7.8], "spread": [3.2, 2.7, 2.2]}}}, "fastest_reaction_by_r²SCAN+rVV10_at_250_C": {"equation": "Ru(EtCp)₂ → C₁₄H₁₇Ru* + H*, by C–H scission", "doubts": ["Some of these results are doubtful; see the notes after them."], "sort": "scission of one of its C–H bonds", "lengths_at_its_top_Å": {"C–H, parting": 1.61}, "bader_charge_of_the_gas's_atoms_at_its_end_e": -0.65, "barrier_eV": {"r²SCAN+rVV10": 1.07, "rev-vdW-DF2": 1.22, "optB88-vdW": 1.33, "spread": "0.26 eV (24%)"}, "top_eV": {"r²SCAN+rVV10": -0.04, "rev-vdW-DF2": 0.34, "optB88-vdW": 0.17, "spread": "0.38 eV"}, "reaction_energy_eV": {"r²SCAN+rVV10": -1.02, "rev-vdW-DF2": -0.47, "optB88-vdW": -0.62, "spread": "0.55 eV (54%)"}, "vibrations": "calculated and estimated", "log10_prefactor_per_second_at_250_C": 12.4, "notes_on_the_results": {"doubts": ["By r²SCAN+rVV10 at 250 °C its H could return within a second, so its rate holds only if that H is carried off.", "On its path the molecule comes near its periodic image, so the values include that contact."]}}, "log10_rate_of_the_fastest_reaction_per_site_per_second": {"r²SCAN+rVV10": [1.4, 1.3, 1.0], "rev-vdW-DF2": [-2.8, -2.4, -2.1], "optB88-vdW": [-1.5, -0.8, -0.7], "spread": [4.2, 3.7, 3.1]}, "other_reactions": [{"equation": "Ru(EtCp)₂ → Ru(EtCp)* + EtCp*", "doubts": ["Its top is the highest structure on the lowest way through all that DFT's search calculated, and may be no true saddle.", "Some of these results are doubtful; see the notes after them."], "r²SCAN+rVV10": {"top_eV": 0.21, "reaction_energy_eV": -0.8}, "notes_on_the_results": {"doubts": ["At 250 °C its product mostly falls back.", "On its path the molecule comes near its periodic image, so the values include that contact."]}}]}, "SiOCH": {"cell": "1.45 nm², 109 atoms before the gas, 1×1 k-points and 540 eV", "whole_molecule": {"held_by": "no bond or hydrogen bond, going by distances", "shortest_distances_Å": {"its C to the face's H": 2.1}, "bader_charge_of_the_bound_molecule_e": 0.03, "binding_energy_eV": {"r²SCAN+rVV10": -0.84, "rev-vdW-DF2": -0.77, "optB88-vdW": -1.1, "HSE06-D3(BJ)": -0.97, "ωB97M-V": -0.9, "spread": "0.33 eV (39%)"}, "vibrations": "calculated", "desorption": {"log10_prefactor_per_second_at_250_C": 17.3, "log10_rate_constant_per_second": {"r²SCAN+rVV10": [8.6, 10.3, 11.4], "rev-vdW-DF2": [9.3, 10.9, 11.9], "optB88-vdW": [5.5, 7.8, 9.3], "HSE06-D3(BJ)": [7.0, 9.0, 10.3], "ωB97M-V": [7.8, 9.6, 10.8], "spread": [3.8, 3.1, 2.6]}}}, "fastest_reaction_by_r²SCAN+rVV10_at_250_C": {"equation": "O–H* + Ru(EtCp)₂ → O–Ru(EtCp)* + EtCpH", "doubts": ["Some of these results are doubtful; see the notes after them."], "sort": "exchange of its EtCp with the face's O–H", "lengths_at_its_top_Å": {"O–H, parting": 1.24, "H–C, forming": 1.35, "Ru–O, forming": 2.17}, "barrier_eV": {"r²SCAN+rVV10": 2.02, "rev-vdW-DF2": 1.98, "optB88-vdW": 1.91, "HSE06-D3(BJ)": 2.21, "ωB97M-V": 2.35, "spread": "0.44 eV (22%)"}, "top_eV": {"r²SCAN+rVV10": 1.18, "rev-vdW-DF2": 1.2, "optB88-vdW": 0.81, "HSE06-D3(BJ)": 1.24, "ωB97M-V": 1.44, "spread": "0.63 eV (53%)"}, "reaction_energy_with_the_by_product_in_the_gas_eV": {"r²SCAN+rVV10": 1.98, "rev-vdW-DF2": 1.89, "optB88-vdW": 1.57, "HSE06-D3(BJ)": 1.96, "ωB97M-V": 2.02, "spread": "0.45 eV (23%)"}, "desorption_barrier_of_the_by_product_eV": {"r²SCAN+rVV10": 1.73, "rev-vdW-DF2": 1.62, "optB88-vdW": 1.71, "HSE06-D3(BJ)": 1.57, "ωB97M-V": 1.57, "spread": "0.16 eV (9%)"}, "vibrations": "calculated", "log10_prefactor_per_second_at_250_C": 12.2, "notes_on_the_results": {"doubts": ["A stretch of its way has no located saddle, and a higher one may lie there."]}}, "log10_rate_of_the_fastest_reaction_per_site_per_second": {"r²SCAN+rVV10": [-18.6, -14.5, -11.5], "rev-vdW-DF2": [-17.8, -13.6, -10.9], "optB88-vdW": [-13.9, -10.6, -8.3], "HSE06-D3(BJ)": [-18.7, -14.3, -11.4], "ωB97M-V": [-19.5, -15.1, -12.5], "spread": [5.6, 4.5, 4.2]}}}, "inhibitor_on_the_clean_surfaces": {"Cu(111)": {"cell": "0.88 nm², 64 atoms before the gas, 4×4 k-points and 540 eV", "whole_molecule": {"held_by": "no bond or hydrogen bond, going by distances", "shortest_distances_Å": {"its O to the face's Cu": 2.41}, "bader_charge_of_the_bound_molecule_e": -0.05, "binding_energy_eV": {"r²SCAN+rVV10": -0.69, "rev-vdW-DF2": -0.46, "optB88-vdW": -0.6, "spread": "0.23 eV (33%)"}, "vibrations": "calculated", "desorption": {"log10_prefactor_per_second_at_250_C": 17.2, "log10_rate_constant_per_second": {"r²SCAN+rVV10": [9.9, 11.3, 12.2], "rev-vdW-DF2": [12.6, "at once", "at once"], "optB88-vdW": [11.0, 12.2, 13.0], "spread": [2.7, null, null]}}}, "fastest_reaction_by_r²SCAN+rVV10_at_250_C": {"equation": "SiMe₃(OMe) → C₄H₁₁OSi* + H*, by C–H scission", "doubts": ["Some of these results are doubtful; see the notes after them."], "sort": "scission of one of its C–H bonds", "lengths_at_its_top_Å": {"C–H, parting": 1.68}, "bader_charge_of_the_gas's_atoms_at_its_end_e": -0.7, "barrier_eV": {"r²SCAN+rVV10": 1.22, "rev-vdW-DF2": 1.31, "optB88-vdW": 1.41, "spread": "0.19 eV (16%)"}, "top_eV": {"r²SCAN+rVV10": 0.53, "rev-vdW-DF2": 0.85, "optB88-vdW": 0.82, "spread": "0.32 eV (60%)"}, "reaction_energy_eV": {"r²SCAN+rVV10": -0.37, "rev-vdW-DF2": 0.13, "optB88-vdW": 0.11, "spread": "0.50 eV (135%)"}, "vibrations": "calculated", "log10_prefactor_per_second_at_250_C": 12.2, "notes_on_the_results": {"doubts": ["By r²SCAN+rVV10 at 250 °C its H could return within a second, so its rate holds only if that H is carried off."]}}, "log10_rate_of_the_fastest_reaction_per_site_per_second": {"r²SCAN+rVV10": [-5.0, -4.0, -3.3], "rev-vdW-DF2": [-8.9, -7.1, -5.9], "optB88-vdW": [-8.4, -6.8, -5.6], "spread": [3.9, 3.1, 2.6]}, "other_reactions": [{"equation": "SiMe₃(OMe) → SiMe₃* + OMe*", "r²SCAN+rVV10": {"top_eV": 0.69, "reaction_energy_eV": -0.21}, "notes_on_the_results": {"doubts": ["At 250 °C its product mostly falls back."]}}]}, "SiOCH": {"cell": "1.45 nm², 109 atoms before the gas, 1×1 k-points and 540 eV", "whole_molecule": {"held_by": "1 hydrogen bond between its O and the face's H", "shortest_distances_Å": {"its O to the face's H": 1.69}, "bader_charge_of_the_bound_molecule_e": 0.04, "binding_energy_eV": {"r²SCAN+rVV10": -0.88, "rev-vdW-DF2": -0.85, "optB88-vdW": -1.08, "HSE06-D3(BJ)": -0.97, "ωB97M-V": -0.91, "spread": "0.23 eV (26%)"}, "vibrations": "calculated", "desorption": {"log10_prefactor_per_second_at_250_C": 18.2, "log10_rate_constant_per_second": {"r²SCAN+rVV10": [8.9, 10.7, 11.9], "rev-vdW-DF2": [9.3, 11.0, 12.2], "optB88-vdW": [6.5, 8.8, 10.3], "HSE06-D3(BJ)": [7.8, 9.8, 11.2], "ωB97M-V": [8.6, 10.5, 11.7], "spread": [2.8, 2.2, 1.9]}}}, "fastest_reaction_by_r²SCAN+rVV10_at_250_C": {"equation": "O–H* + SiMe₃(OMe) → O–SiMe₃* + MeOH", "sort": "exchange of its OMe with the face's O–H", "lengths_at_its_top_Å": {"O–H, parting": 1.51, "Si–O, parting": 1.87, "H–O, forming": 1.02, "Si–O, forming": 2.08}, "barrier_eV": {"r²SCAN+rVV10": 1.42, "rev-vdW-DF2": 1.36, "optB88-vdW": 1.41, "HSE06-D3(BJ)": 1.47, "ωB97M-V": 1.42, "spread": "0.11 eV (8%)"}, "top_eV": {"r²SCAN+rVV10": 0.53, "rev-vdW-DF2": 0.52, "optB88-vdW": 0.33, "HSE06-D3(BJ)": 0.5, "ωB97M-V": 0.51, "spread": "0.20 eV (38%)"}, "reaction_energy_with_the_by_product_in_the_gas_eV": {"r²SCAN+rVV10": -0.43, "rev-vdW-DF2": -0.41, "optB88-vdW": -0.53, "HSE06-D3(BJ)": -0.56, "ωB97M-V": -0.48, "spread": "0.15 eV (35%)"}, "desorption_barrier_of_the_by_product_eV": {"r²SCAN+rVV10": 0.46, "rev-vdW-DF2": 0.4, "optB88-vdW": 0.54, "HSE06-D3(BJ)": 0.42, "ωB97M-V": 0.48, "spread": "0.14 eV (30%)"}, "vibrations": "calculated", "log10_prefactor_per_second_at_250_C": 11.7}, "log10_rate_of_the_fastest_reaction_per_site_per_second": {"r²SCAN+rVV10": [-8.5, -7.2, -6.2], "rev-vdW-DF2": [-8.3, -7.0, -6.1], "optB88-vdW": [-6.1, -5.2, -4.5], "HSE06-D3(BJ)": [-8.1, -6.8, -5.9], "ωB97M-V": [-8.3, -7.0, -6.1], "spread": [2.4, 2.0, 1.7]}}}, "inhibitor_layers": {"Cu(111)": {"form": "a layer of SiC₄H₁₁O from SiMe₃(OMe), held by C–Cu and O–Cu bonds (SiMe₃(OMe) → SiC₄H₁₁O* + ½ H₂)", "molecules_in_the_cell": 4, "molecules_per_nm2": 2.7, "height_Å": 5.4, "bonds_to_the_face": {"C–Cu": {"for_each_molecule": 2.0, "mean_Å": 2.2}}, "share_of_the_face_hidden_from_above": 0.92, "widest_opening_from_above_Å": 1.2, "widest_opening_with_one_missing_Å": 4.8, "energy_of_adding_the_first_eV": {"r²SCAN+rVV10": -0.13, "rev-vdW-DF2": 0.27, "optB88-vdW": 0.24, "spread": "0.40 eV (308%)"}, "notes_on_the_results": {"doubts": ["By r²SCAN+rVV10 this form wouldn't be taken up in 100 s at 100 Pa and then stay for a second, between 100 and 300 °C, so the layer may not form.", "At 200 °C, with the inhibitor at 100 Pa and what it gives off at 0.1 Pa, this layer's free energy is about 2.0 eV a cell above that of the clean face, by r²SCAN+rVV10 and a lone molecule's thermal terms. So it would fill only with more of the inhibitor, or less of that gas."]}}, "SiOCH": {"form": "a layer of SiC₃H₉ from SiMe₃(OMe), held by Si–O bonds, in place of some of the face's H (SiMe₃(OMe) + H* → SiC₃H₉* + CH₄O)", "doubts": ["Some of these results are doubtful; see the notes after them."], "molecules_in_the_cell": 1, "molecules_per_nm2": 0.7, "height_Å": 3.5, "bonds_to_the_face": {"Si–O": {"for_each_molecule": 1.0, "mean_Å": 1.66}}, "share_of_the_face_hidden_from_above": 0.22, "widest_opening_from_above_Å": 9.9, "face's_protons_left_in_the_cell": {"O–H": 1}, "energy_of_adding_the_first_eV": {"r²SCAN+rVV10": -0.44, "rev-vdW-DF2": -0.44, "optB88-vdW": -0.56, "HSE06-D3(BJ)": -0.59, "ωB97M-V": -0.49, "spread": "0.15 eV (34%)"}, "notes_on_the_results": {"doubts": ["By r²SCAN+rVV10 this form wouldn't be taken up in 100 s at 100 Pa and then stay for a second, between 100 and 300 °C, so the layer may not form.", "The layer that we call full hides 22% of the face, not counting the face's own groups, and has an opening 9.9 Å wide. Molecules in another form might fill that."]}}}, "precursor_on_a_full_layer": {"Cu(111)": "It wasn't calculated, since this layer isn't shown to stay at any of these temperatures, by any of the methods.", "SiOCH": "It wasn't calculated, since this layer isn't shown to stay at any of these temperatures, by any of the methods."}, "precursor_on_a_layer_with_one_molecule_missing": {"Cu(111)": "It wasn't calculated, since this layer isn't shown to stay at any of these temperatures, by any of the methods.", "SiOCH": "It wasn't calculated, since this layer isn't shown to stay at any of these temperatures, by any of the methods."}, "comparison": {"about": "These are calculated steps on ideal slabs, and no forecast of whether or where a film grows, even where the methods agree. A rule that we built on such steps called 22 of 50 published cases of selective deposition rightly (44%), where always saying “no selectivity” gets 25. What follows comes from the same states as the rates above. The precursor's uptake is how often an empty site gains it for at least a second. Where the bound molecule stays that long, every collision is assumed to count, less any that a calculated saddle before that state turns back. Otherwise it's the collisions times the chance of its likeliest reaction that leaves its central atom there. It has a range where a product can fall back or carry that atom off, or where the whole molecule, if it ignored its neighbours, would fill most sites but leaves within a second, as the further step that uses that state up takes a second or no time. Where r²SCAN+rVV10 has a by-product leave within that second, its calculated exit is the further step, and gives no range. By our own criterion the inhibitor stays where a lone molecule takes the layer's form within 100 s at 100 Pa, and then can't return to the gas within a second. A form that loses an H to a metal, or an acidic one to a bare metallic nitride's N or a metal's adsorbed O (whose hop to the metal is assumed), stays instead unless it's over 0.2 eV uphill in free energy, with that H adsorbed or gone as H₂ at 0.1 Pa, and always where we lack the H's energy. The layer is then taken to be complete, unless heat removes one of its molecules, or takes one over the top of a scission on a metal (other than a β hydrogen's), within a second, which may only thin it, and the precursor then has no rate. Nor has it where a form that wouldn't last crosses such a top, or loses one of two fragments other than H, sooner than it returns to the gas. Otherwise, where no form stays the surface is taken to be clean, though a few molecules may still break there, and where only another form does, whose layer wasn't calculated, the precursor has no rate. A layer is full by our own cut-off on what a further molecule gains, and a missing molecule's site is as it was before the inhibitor came. Further bonds, cross-links and reactions of a molecule's leftover ligands are left out, and only a few sorts of loss were searched. A form that has given off a by-product is assumed not to return, though on a hydroxylated oxide it might, by taking a neighbouring OH's proton.", "the_inhibitor's_fate": {"Cu(111)": {"r²SCAN+rVV10": ["doesn't stay", "doesn't stay", "doesn't stay"], "rev-vdW-DF2": ["doesn't stay", "doesn't stay", "doesn't stay"], "optB88-vdW": ["doesn't stay", "doesn't stay", "doesn't stay"]}, "SiOCH": {"r²SCAN+rVV10": ["reacts too slowly to stay", "reacts too slowly to stay", "reacts too slowly to stay"], "rev-vdW-DF2": ["reacts too slowly to stay", "reacts too slowly to stay", "reacts too slowly to stay"], "optB88-vdW": ["reacts too slowly to stay", "reacts too slowly to stay", "reacts too slowly to stay"], "HSE06-D3(BJ)": ["reacts too slowly to stay", "reacts too slowly to stay", "reacts too slowly to stay"], "ωB97M-V": ["reacts too slowly to stay", "reacts too slowly to stay", "reacts too slowly to stay"]}}, "log10_of_the_precursor's_uptake_on_Cu(111)_over_that_on_SiOCH": {"without the inhibitor": {"r²SCAN+rVV10": ["16.4 to 22.8", 15.8, 12.6], "rev-vdW-DF2": ["12.1 to 15.0", 11.2, 8.9], "optB88-vdW": ["9.4 to 18.1", 9.8, 7.6], "spread": [7.8, 6.0, 5.0]}}, "at_250_C": {"the inhibitor": "By r²SCAN+rVV10, on Cu(111) the inhibitor doesn't stay, and on SiOCH it reacts too slowly to stay.", "without the inhibitor": "By r²SCAN+rVV10, on Cu(111) the precursor is taken up by reacting (Ru(EtCp)₂ → C₁₄H₁₇Ru* + H*, by C–H scission), at about 10^1 s⁻¹. On Cu(111) that holds only if the H that it loses doesn't return. On SiOCH the precursor is taken up by reacting (O–H* + Ru(EtCp)₂ → O–Ru(EtCp)* + EtCpH), at under 10^-10 s⁻¹. On SiOCH part of that reaction's way has no calculated top, so the rate may be too high. Its calculated uptake is at least tenfold faster on Cu(111) by all 3 methods."}}, "run_times": {"about": "Measured hours of all the calculations that this pair draws on, most of which other records share. A card is a GPU.", "programs": ["dft", "dft", "PET-MAD-S 1.6.0", "simple-dftd3 1.7"], "r²SCAN+rVV10": {"core_hours": 1063.01, "card_hours": 0.04}, "rev-vdW-DF2": {"core_hours": 62.54}, "optB88-vdW": {"core_hours": 63.74}, "HSE06-D3(BJ)": {"core_hours": 4.57, "card_hours": 0.06}, "ωB97M-V": {"core_hours": 12.38, "card_hours": 0.13}, "searches, and other runs": {"core_hours": 261.6, "card_hours": 0.12}}}